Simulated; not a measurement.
{"formula": "SrTb2O4", "space_group": "Pnma", "property": "refractive index and optical absorption", "method": {"name": "r²SCAN by independent particles, moved to HSE06's gap, without excitons, local fields, phonons or spin–orbit coupling", "program": "our DFT code"}, "notes": ["The 4f electrons of Tb are held in the core, so every transition from or to them is missing, and the real crystal can absorb light below these onsets.", "The remaining notes are on the crystal's structure and ground state.", "Tb is calculated as trivalent, with its 4f electrons held in the core, so their moment and levels are left out. Its PAW file is pslibrary's, regenerated with an added f projector that was set by agreement with VASP.", "Tb's filled 4f level can really lie above the anions' bands, and narrow the gap greatly.", "The gap in r²SCAN is usually too narrow, unless a real 4f level lies inside it."], "values": {"refractive_index_at_long_wavelengths": 1.93, "electronic_permittivity": 3.71, "refractive_index_at_589_nm": 1.96, "refractive_index_at_589_nm_by_polarisation": {"along a": 1.94, "along b": 1.98, "along c": 1.96}, "birefringence_at_long_wavelengths": 0.037, "birefringence_at_589_nm": 0.04, "abbe_number": 44, "onset_of_direct_absorption_at_1_per_μm_eV": 5.78, "onset_above_band_gap_eV": 0.61, "onset_of_direct_absorption_at_10_per_μm_eV": 6.25, "direct_absorption_at_589_nm_per_μm": 0, "efficiency_of_an_ideal_solar_cell_0.5_μm_thick_by_direct_absorption_percent": 0.0}, "structure": {"cell": {"a": 10.082, "b": 3.433, "c": 11.969}, "sites": [["Sr", "4c", 0.2486, 0.25, 0.1494], ["Tb", "4c", 0.0799, 0.25, 0.3885], ["Tb", "4c", 0.0756, 0.25, 0.8885], ["O", "4c", 0.0734, 0.25, 0.5784], ["O", "4c", 0.287, 0.25, 0.8229], ["O", "4c", 0.3722, 0.25, 0.5191], ["O", "4c", 0.4878, 0.25, 0.2837]], "relaxed_in": "r²SCAN", "starting_structure": "a measured one from the Crystallography Open Database"}, "ground_state": {"method": "r²SCAN", "program": "our DFT code", "energy_above_hull_meV_per_atom": 0, "magnetic_order_without_4f_moments": "none"}, "notes_on_the_results": {"notes": ["Every transition is moved up by 0.99 eV, which makes the least direct gap 5.16 eV, as in HSE06. That is also its band gap.", "The transition across r²SCAN's least direct gap, at Γ, is forbidden or nearly so: its Kane energy 2|p|²/m is under 0.01 eV. The first transition at that point whose mean Kane energy is 1 eV or more lies 0.70 eV higher.", "Direct absorption that is under 1 per μm, but can still matter in a thick piece, begins at the least direct gap of 5.16 eV.", "Some polarisation reaches 1 per μm at 5.63 eV, and at 5.85 eV all of them do, a spread of 0.22 eV. By axis, it is first reached at 5.85 eV along a, 5.83 eV along b and 5.63 eV along c.", "Up to 12 eV, the mean ε₂, smoothed, has a peak of 5.0 at 10.8 eV.", "The onsets share the error of HSE06's gap. In our tests on crystals other than halides to which it gave 4 to 6 eV, HSE06 missed 14 measured band gaps by 0.4 eV on average, nearly always too narrow, and 28 edges of absorption by as much, either way."], "on_the_method": {"known_error": "We have no test with 4f electrons held in the core, and in our tests on 54 other crystals with direct gaps over 1.2 eV, it missed the refractive index measured below the gap by 3% on average."}}, "run_times": {"this_property": ["Our DFT code, HSE06 single point with band energies (28 atoms, 12 k-points, bands at 5 k-points): 3.4 min on 16 vCPUs (AMD EPYC).", "Our DFT code, r²SCAN single point with independent-particle optics, 2 runs (28 atoms, 48 k-points): 51 s (1 k-point for the optics, 110 empty bands) and 16 min (147 empty bands) on 4 vCPUs (AMD EPYC).", "Together these used 2.0 vCPU-hours."]}}